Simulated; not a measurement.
{"formula": "Y2MgMnO6", "space_group": "C2/m", "property": "electric field gradients and quadrupole couplings", "method": {"name": "r²SCAN+U (U = 1.7 eV on Mn)", "program": "dft", "known_error": "In our tests on 74 crystals, none a known magnet or with a U, 83 quadrupole couplings lay typically 10% from the measured ones, but small ones can be far off, and in four salts with nearly degenerate d orbitals Fe's Mössbauer splittings were mostly 1.6 to 3 times too large."}, "notes": ["The gradients are for atoms at rest. Vzz is the tensor's principal value of largest size. A coupling is the size of eQVzz/h, for the isotope's tabulated quadrupole moment Q (Stone, IAEA, INDC(NDS)-0833, 2021). A site's number counts its element's sites in the structure's order.", "The gradients are those of the magnetic state, whose order, uneven filling of the orbitals or slight distortion can give a site a gradient or an asymmetry that the structure's symmetry forbids. Where it makes a site's atoms differ, the largest is given. An NQR line leaves out the hyperfine field of that order, which would split it.", "The remaining notes are on the crystal's structure and ground state.", "In our tests on oxides, the gap in r²SCAN with a U missed measured ones by 0.5 eV on average, and was about as often too wide as too narrow.", "r²SCAN+U can choose the wrong magnetic order, or give one to a crystal that really has none."], "values": {"sites": {"Y": {"Vzz_1e21_V_per_m2": -8.78, "asymmetry": 0.59}, "Mg": {"Vzz_1e21_V_per_m2": 0.83, "asymmetry": 0.76, "isotope": "25Mg", "quadrupole_coupling_size_MHz": 3.98, "highest_NQR_line_MHz": 1.09}, "Mn": {"Vzz_1e21_V_per_m2": 1.28, "asymmetry": 0.58, "Vzz_axis": "towards a neighbouring O", "isotope": "55Mn", "quadrupole_coupling_size_MHz": 10.2, "highest_NQR_line_MHz": 2.9}, "O1": {"Vzz_1e21_V_per_m2": 5.97, "asymmetry": 0.39, "isotope": "17O", "quadrupole_coupling_size_MHz": 3.69, "highest_NQR_line_MHz": 1.08}, "O2": {"Vzz_1e21_V_per_m2": 4.78, "asymmetry": 0.29, "isotope": "17O", "quadrupole_coupling_size_MHz": 2.96, "highest_NQR_line_MHz": 0.873}}}, "structure": {"cell": {"a": 9.269, "b": 5.312, "c": 5.358, "beta": 124.35}, "sites": [["Y", "4i", 0.2486, 0, 0.7279], ["Mg", "2a", 0, 0, 0], ["Mn", "2d", 0, 0.5, 0.5], ["O", "4i", 0.2624, 0, 0.1562], ["O", "8j", 0.0608, 0.2553, 0.3206]], "relaxed_in": "r²SCAN+U (U = 1.7 eV on Mn)", "starting_structure": "a calculated one from the Alexandria database"}, "ground_state": {"method": "r²SCAN+U", "program": "dft", "energy_above_hull_meV_per_atom": 49, "magnetic_order": "antiferromagnetic"}, "notes_on_the_results": {"notes": ["By Löwdin's projections, Mn's d orbitals hold 4.98 electrons, and dxy + dx²−y² − (dxz + dyz)/2 − dz² is 0.00, with z along the axis of Vzz. These counts move charge from anions to cations, so they compare only between sites with like neighbours, and to about 0.03 electron. A positive imbalance makes Vzz more positive, but uneven p orbitals, which aren't counted, often outweigh it.", "The remaining notes are on the crystal's structure and ground state.", "The crystal lies 49 meV per atom above another structure of this formula, one from Alexandria in space group P2_1/c."]}, "run_times": {"this_property": ["r²SCAN+U single point with electric field gradients (20 atoms, 192 k-points, spin-polarised): 35 s on 16 vCPUs (AMD EPYC).", "r²SCAN+U single point (20 atoms, 192 k-points, spin-polarised): 44 s on 16 vCPUs (AMD EPYC).", "Together these used 21 vCPU-minutes."]}}